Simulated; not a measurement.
{"formula": "BiAlF6", "space_group": "R-3", "property": "refractive index and optical absorption", "method": {"name": "r²SCAN by independent particles, moved to HSE06's gap, without excitons, local fields, phonons or spin–orbit coupling", "program": "dft", "known_error": "In our tests on 54 crystals with direct gaps over 1.2 eV, it missed the refractive index measured below the gap by 3% on average, while Abbe numbers were about a quarter too high, and absorption near the edge was often only half the measured."}, "notes": ["If p, d or f levels of Bi form a band edge, spin–orbit coupling mixes them, which can shrink the spread between polarisations.", "The onsets share the error of HSE06's gap. In our tests on 56 compounds of Tl, Pb or Bi, HSE06 without spin–orbit coupling missed the measured gap by 0.5 eV on average, and was usually too wide.", "Coordinates of k are in the reciprocal axes of the conventional cell.", "The remaining notes are on the crystal's structure and ground state.", "Without spin–orbit coupling, the gap in r²SCAN of a compound of Pb, Bi or Po can be far wider than the real one, as it is in PbTe and Bi₂Te₃.", "With spin–orbit coupling a gap in r²SCAN is usually too narrow, so it needn't be nearer the real one than the gap without."], "caution": "Some of these results are doubtful; see the notes after them.", "structure": {"cell": {"a": 5.199, "c": 14.19}, "sites": [["Bi", "3a", 0, 0, 0], ["Al", "3b", 0, 0, 0.5], ["F", "18f", 0.0044, 0.2856, 0.5739]], "relaxed_in": "r²SCAN", "starting_structure": "a calculated one from the Alexandria database"}, "values": {"refractive_index_at_long_wavelengths": 1.57, "electronic_permittivity": 2.46, "refractive_index_at_589_nm": 1.59, "birefringence_at_long_wavelengths": 0.0, "birefringence_at_589_nm": 0.0, "abbe_number": 51, "onset_of_direct_absorption_at_1_per_μm_eV": 7.08, "onset_above_band_gap_eV": 0.01, "onset_of_direct_absorption_at_10_per_μm_eV": 7.37, "direct_absorption_at_589_nm_per_μm": 0, "efficiency_of_an_ideal_solar_cell_0.5_μm_thick_by_direct_absorption_percent": 0.0}, "ground_state": {"method": "r²SCAN", "program": "dft", "energy_above_hull_meV_per_atom": 52, "magnetic_order": "none"}, "notes_on_the_results": {"notes": ["Every transition is moved up by 0.97 eV, which makes the least direct gap 7.07 eV, as in HSE06. That is also its band gap.", "The transition across r²SCAN's least direct gap, at the zone-boundary point k = (0, 0, 1.5), is allowed: its Kane energy 2|p|²/m is 2.26 eV, as a mean over polarisations (0.00 across c and 6.8 along c).", "Some polarisation reaches 1 per μm at 7.07 eV, and at 7.34 eV all of them do, a spread of 0.27 eV. By axis, it is first reached at 7.34 eV across c and 7.07 eV along c.", "Up to 14 eV, the mean ε₂, smoothed, has peaks of 3.6 at 7.7 eV, 5.7 at 8.2 eV and 3.3 at 9.4 eV.", "Spin–orbit coupling, which is left out, narrows the least direct gap by 1.00 eV, and may move the onsets by as much."]}, "run_times": {"this_property": ["HSE06 single point (8 atoms, 4×4×4 k-mesh): 9 s on 16 vCPUs (AMD EPYC).", "r²SCAN single point with independent-particle optics, 2 runs (8 atoms, 162 k-points): 7 s (1 k-point for the optics, 18 empty bands) and 9.3 min (27 empty bands) on 4 vCPUs (AMD EPYC).", "Together these used 40 vCPU-minutes."]}}